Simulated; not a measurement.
{"formula": "C12H18BrN4O3Re", "space_group": "P-1", "property": "relaxed structure and formation energy", "method": {"name": "r²SCAN+rVV10", "program": "dft", "known_error": "On molecular and organic crystals with hydrogen in our tests, none with a Hubbard U, it put 14 formation energies 0.1 eV per atom below their measured enthalpies, and made volumes 5% too small, on average. Its competing phases and elements may have used any of our builds. Put on one zero, their energies agreed within 0.13 meV per atom in nine of ten, but about one magnetic run in fifty ended in another state."}, "notes": ["The values with spin–orbit coupling rest on a further run, with no atom moved. All the others leave it out.", "The hull is built from a list of measured and predicted phases of these elements, in the same method. Most of those were relaxed by a learned potential and then loosely by DFT, which in a few left the potential's cell as it was.", "In our tests the cohesive energies of 22 transition metals missed by 0.4 eV per atom on average, and a compound carries its elements' errors in proportion.", "The formation energy leaves out zero-point energy, which matters with so much hydrogen, and in our tests those of compounds rich in N–H bonds lay 0.06 to 0.19 eV per atom below their measured enthalpies.", "The cohesive energy is relative to free atoms, and not to free molecules.", "An organic compound can lie far above the hull and still keep, since its bonds change only over high barriers.", "The groups are judged by their atoms' distances, and leave out bonds to metals.", "A label such as N1 counts that element's sites, in the structure's order.", "The formation energy is relative to N₂ molecules, H₂ molecules, hcp Re, graphite, O₂ molecules and solid Br₂.", "Our list of phases has no other structure of this formula, so none was compared.", "In a crystal of molecules, the gap in r²SCAN+rVV10 was typically 35 to 45% narrower than by G₀W₀ in our tests."], "values": {"formation_energy_eV_per_atom": -0.295, "energy_above_hull_meV_per_atom": 156, "cohesive_energy_eV_per_atom": 4.7, "band_gap_eV": 4.02, "gap_is_direct": false, "least_direct_gap_eV": 4.04, "density_g_per_cm3": 2.3, "volume_Å3_per_atom": 9.84, "magnetic_order": "none", "formation_energy_with_spin_orbit_eV_per_atom": -0.292, "band_gap_with_spin_orbit_eV": 3.95, "least_direct_gap_with_spin_orbit_eV": 3.96, "covalent_groups_of_non_metals_per_formula_unit": {"C9H18N4": 1, "CO": 3}, "dimensions_of_bonding": 0, "is_polar": false, "nearest_neighbours_Å": {"N–H": 1.02, "H–C": 1.08, "C–O": 1.16, "N–C": 1.35, "Re–C": 1.9, "H–Br": 2.28}, "neighbours": {"N1": "1 H at 1.03 Å, 2 C at 1.49 Å (C–N–C 111°) and 1 Re at 2.25 Å", "N2": "2 C at 1.35 and 1.45 Å and 1 N at 1.37 Å", "N3": "2 H at 1.02 and 1.03 Å (104° apart), 1 C at 1.48 Å and 1 Re at 2.22 Å (C–N–Re 110°)", "N4": "1 C at 1.35 Å, 1 N at 1.37 Å (C–N–N 106°) and 1 Re at 2.19 Å", "H1 and H10": "1 N at 1.03 Å, facing 1 Br at 2.28 to 2.47 Å (N–H···Br 156 to 157°)", "H2, H3, H4, H5, H6, H7, H8, H9, H11, H12, H13, H14, H16, H17 and H18": "1 C at 1.08 to 1.10 Å", "H15": "1 N at 1.02 Å, facing 1 Br at 2.53 Å (N–H···Br 139°)", "Re": "3 C (2 at 1.90 and 1 at 1.91 Å) and 3 N (1 at 2.19, 1 at 2.22 and 1 at 2.25 Å) [ReC₃N₃ octahedron, uneven bonds, angles 77 to 99°]", "C1, C2 and C6": "1 O at 1.16 Å and 1 Re at 1.90 to 1.91 Å (O–C–Re 178 to 179°)", "C3, C4, C5 and C7": "2 H at 1.09 Å (107 to 109° apart), 1 N at 1.45 to 1.49 Å and 1 C at 1.50 to 1.51 Å (N–C–C 107 to 115°)", "C8 and C10": "3 H at 1.09 to 1.10 Å and 1 C at 1.48 to 1.49 Å", "C9": "1 H at 1.08 Å and 2 C at 1.38 and 1.40 Å (C–C–C 107°)", "C11 and C12": "1 N at 1.35 Å and 2 C at 1.38 to 1.49 Å", "O1, O2 and O3": "1 C at 1.16 Å", "Br": "1 H at 2.28 Å"}, "lowest_mixture_of_other_formulas": [{"formula": "NH3·H2O", "space_group": "Pbca", "share_of_atoms": 0.449, "formation_energy_eV_per_atom": -0.675}, {"formula": "C", "share_of_atoms": 0.288}, {"formula": "NH4Br", "space_group": "P-43m", "share_of_atoms": 0.154, "formation_energy_eV_per_atom": -0.6, "structure_is_from": "the Materials Project"}, {"formula": "NH4CH2O2N", "space_group": "Ibam", "share_of_atoms": 0.07, "formation_energy_eV_per_atom": -0.731, "structure_is_from": "the Materials Project"}, {"formula": "Re2C", "space_group": "P6_3/mmc", "share_of_atoms": 0.038, "formation_energy_eV_per_atom": -0.104, "structure_is_from": "the Materials Project"}], "energy_above_that_mixture_meV_per_atom": 156}, "structure": {"cell": {"a": 8.543, "b": 9.008, "c": 10.378, "alpha": 90.13, "beta": 84.39, "gamma": 75.09}, "sites": [["N", "2i", 0.1101, 0.202, 0.1376], ["N", "2i", 0.3212, 0.954, 0.2942], ["N", "2i", 0.3621, 0.3463, 0.1468], ["N", "2i", 0.3626, 0.0882, 0.3166], ["H", "2i", -0.0124, 0.2528, 0.136], ["H", "2i", 0.0148, 0.014, 0.1032], ["H", "2i", 0.0691, 1.0072, 0.3383], ["H", "2i", 0.1233, 0.3711, 0.0008], ["H", "2i", 0.1572, 0.8357, 0.2487], ["H", "2i", 0.1773, 0.1828, 0.9334], ["H", "2i", 0.2254, 0.9787, 0.0589], ["H", "2i", 0.3234, 0.8073, 0.7251], ["H", "2i", 0.2979, 0.1798, 0.6648], ["H", "2i", 0.3266, 0.456, 0.1137], ["H", "2i", 0.2867, 0.8977, 0.5766], ["H", "2i", 0.3789, 0.6612, 0.1904], ["H", "2i", 0.4245, 0.2807, 0.9483], ["H", "2i", 0.4301, 0.1272, 0.0559], ["H", "2i", 0.4802, 0.3338, 0.1654], ["H", "2i", 0.4561, 0.7391, 0.5843], ["H", "2i", 0.4395, 0.4069, 0.7343], ["H", "2i", 0.3695, 0.6366, 0.3601], ["Re", "2i", 0.1849, 0.3116, 0.3083], ["C", "2i", 0.0369, 0.5049, 0.2808], ["C", "2i", 0.0272, 0.263, 0.432], ["C", "2i", 0.1274, 0.0335, 0.1328], ["C", "2i", 0.1608, 0.955, 0.2595], ["C", "2i", 0.1882, 0.2523, 0.0169], ["C", "2i", 0.2605, 0.4058, 0.4458], ["C", "2i", 0.3631, 0.2439, 0.0345], ["C", "2i", 0.3826, 0.8426, 0.6361], ["C", "2i", 0.4197, 0.1127, 0.6761], ["C", "2i", 0.4392, 0.6714, 0.2771], ["C", "2i", 0.4506, 0.8309, 0.2971], ["C", "2i", 0.4785, 0.9529, 0.6642], ["O", "2i", 0.0682, 0.7692, 0.4933], ["O", "2i", 0.0506, 0.3769, 0.736], ["O", "2i", 0.3026, 0.4649, 0.5304], ["Br", "2i", 0.2498, 0.6591, 0.9552]], "relaxed_in": "r²SCAN+rVV10", "before_relaxation": {"source": "a measured one from the Crystallography Open Database", "space_group": "P-1", "cell": {"a": 8.627, "b": 9.094, "c": 10.762, "alpha": 88.58, "beta": 85.7, "gamma": 74.69}, "sites": [["N", "2i", 0.1103, 0.1951, 0.1377], ["N", "2i", 0.3345, 0.9488, 0.2871], ["N", "2i", 0.3528, 0.344, 0.1389], ["N", "2i", 0.3715, 0.0827, 0.3094], ["H", "2i", 0.002, 0.2367, 0.1393], ["H", "2i", 0.0315, 0.0116, 0.1111], ["H", "2i", 0.0962, 0.9991, 0.3239], ["H", "2i", 0.1151, 0.358, 0.0038], ["H", "2i", 0.1657, 0.8446, 0.2525], ["H", "2i", 0.1687, 0.1918, 0.9497], ["H", "2i", 0.2149, 0.9867, 0.0716], ["H", "2i", 0.2937, 0.85, 0.6981], ["H", "2i", 0.3048, 0.1677, 0.6703], ["H", "2i", 0.3241, 0.4433, 0.1175], ["H", "2i", 0.3438, 0.8668, 0.5565], ["H", "2i", 0.3537, 0.6686, 0.2547], ["H", "2i", 0.3896, 0.2917, 0.9559], ["H", "2i", 0.4098, 0.1469, 0.0426], ["H", "2i", 0.4544, 0.3214, 0.1624], ["H", "2i", 0.4538, 0.7429, 0.6383], ["H", "2i", 0.4634, 0.3747, 0.7919], ["H", "2i", 0.4859, 0.6127, 0.3501], ["Re", "2i", 0.1902, 0.3025, 0.2964], ["C", "2i", 0.0343, 0.4932, 0.2729], ["C", "2i", 0.0464, 0.2529, 0.422], ["C", "2i", 0.1306, 0.0305, 0.1352], ["C", "2i", 0.173, 0.9489, 0.2577], ["C", "2i", 0.1769, 0.2543, 0.0194], ["C", "2i", 0.2682, 0.3981, 0.4254], ["C", "2i", 0.3463, 0.2509, 0.0309], ["C", "2i", 0.3829, 0.844, 0.6378], ["C", "2i", 0.4105, 0.1124, 0.6798], ["C", "2i", 0.4598, 0.67, 0.2749], ["C", "2i", 0.4648, 0.8295, 0.2933], ["C", "2i", 0.4715, 0.955, 0.6694], ["O", "2i", 0.0422, 0.777, 0.5013], ["O", "2i", 0.055, 0.3912, 0.7406], ["O", "2i", 0.3059, 0.461, 0.5052], ["Br", "2i", 0.2544, 0.6715, 0.9554]]}}, "measured": ["The calculation began from the structure of COD 7014297 (J. Chem. Soc., Dalton Trans., 2002, doi:10.1039/b207164a)."], "notes_on_the_results": {"notes": ["DFT reaches this structure both by itself and after a learned potential has taken the relaxation's first steps. No distortion of lower symmetry was looked for, except any that an order of spins or orbitals brings, so the crystal may be unstable against one.", "Its volume ends 5% smaller than in the measured structure from which it began. The calculation leaves out thermal and zero-point expansion.", "The strongest bonds, judged by their lengths, form separate ReC₁₂O₃N₄H₁₈ groups and single Br atoms, and the shortest contact between those is H–H at 2.18 Å. That joins two of one kind of part, and not parts of different kinds. Between atoms other than H it is O–O at 3.00 Å.", "No moments survive from a start with parallel spins.", "The band gap is indirect, from a point near k = (−0.04, 0.3, 0.16) to a point near k = (0.39, 0.22, 0.16). The least direct gap lies at a point near k = (0.38, 0.21, 0.16). Here k is in the reciprocal axes of the conventional cell."]}, "run_times": {"relaxation_and_ground_state": ["The learned potential PET-MAD, first guess at the structure, which DFT may not use (78 atoms): 77 s on 4 vCPUs (AMD EPYC).", "r²SCAN+rVV10 single point, 3 runs (78 atoms): from 11 s (8 k-points) to 50 s (18 k-points, spin-polarised) on 16 vCPUs (Intel Xeon), summing to 93 s.", "r²SCAN+rVV10 relaxation, 3 runs (78 atoms): from 56 s (8 k-points, 14 steps) to 79 s (18 k-points, 14 steps) on 16 vCPUs (Intel Xeon), summing to 3.4 min.", "r²SCAN+rVV10 single point with band energies, 2 runs (78 atoms, 18 k-points): 37 s (bands at 31 k-points) and 73 s (bands at 70 k-points) on 16 vCPUs (Intel Xeon).", "r²SCAN+rVV10+SOC single point with band energies (78 atoms, 8 k-points, bands at 13 k-points): 75 s on 16 vCPUs (Intel Xeon).", "Together these used 2.2 vCPU-hours."]}}